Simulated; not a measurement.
{"material": "amorphous B₀.₆Al₀.₄O₁.₅ on InP", "family": "amorphous insulators on silicon, germanium and other cubic channels", "design": {"channel": "InP", "host": "B", "guest": "Al", "share": 0.4, "nitrogen": 0}, "what": "one cell of amorphous B₀.₆Al₀.₄O₁.₅", "formula": "Al20B30O75", "method": "Quenched from the melt with the learned potential PET-MAD, which also gave the vibrations, and relaxed with its cell in r²SCAN (our DFT code). The gap with vibrations is from one snapshot, so its difference from the gap at rest is noisy. A gap is at Γ. It passes over one filled level for every 20 anions, and up to as many empty ones that are spread over fewer than ten atoms. The optical permittivity is from r²SCAN in VASP.", "check_against_measurements": {"summary": "This method failed its check, against internal photoemission from one group on 12 channels and photoemission from seven groups on silicon. Between channels, a change in the insulator's conduction edge over the channel's valence edge was 0.68 eV off (root mean square), where 0.5 was allowed and predicting no change gives 0.70. A change of insulator was 0.69 eV off for electrons, against 0.64, and 0.87 for holes, against 0.92. Without silica, both were about twice as far off as predicting no change. Against internal photoemission, the conduction edges of insulators other than silica lay 0.5 eV too low on silicon, on average, and 0.5 eV too high on germanium. Barriers for holes were 0.7 eV too high on average, and Al₂O₃'s and HfO₂'s on silicon 0.9 to 2.3 eV too high. Nine of the alloy channels weren't compared, SiGe among them. The channel's gap, which the barrier for electrons subtracts, is unchecked, as are the density, the permittivity and the bonds.", "properties": {}}, "caveats": ["By our own rule, a cell is partly crystallised if its cations' strongest Bragg peak is over half a perfect crystal's. Glassy ones have 0.15 to 0.4 of it, and some lie between.", "The hybrid's gaps of these glasses can miss those of real films by about 2 eV either way. Silica's is 9.9 eV against a measured 8.9 (Afanas'ev and Stesmans, 2000)."], "quench_ps": 13.8, "partly_crystallised": false, "density_g_cm3": 1.984, "optical_permittivity_zz": 2.187, "gap_ev": {"r2scan": 4.998, "hse06": 6.101, "dielectric_dependent_pbe0": 8.926, "dielectric_dependent_pbe0_with_vibrations": 8.246}, "cations": {"Al": {"anions_around": 4.3, "median_bond_angstrom": 1.786}, "B": {"anions_around": 2.967, "median_bond_angstrom": 1.366}}, "largest_force_left_ev_angstrom": 0.043, "structure_from_learned_potential": {"lattice_angstrom": [[12.007, 0.0, 0.0], [0.0, 12.007, 0.0], [0.0, 0.0, 12.007]], "sites_fractional": [["O", 0.0981, 0.7513, 0.6171], ["O", 0.9273, 0.3296, 0.4323], ["O", 0.0425, 0.8153, 0.7993], ["O", 0.5628, 0.254, 0.9451], ["B", 0.9613, 0.4405, 0.6544], ["B", 0.3479, 0.133, 0.2047], ["Al", 0.7408, 0.959, 0.9595], ["B", 0.9445, 0.7011, 0.3979], ["O", 0.2391, 0.1794, 0.2054], ["O", 0.6054, 0.0093, 0.2227], ["B", 0.1137, 0.8063, 0.7191], ["B", 0.6456, 0.2848, 0.5822], ["B", 0.1152, 0.9217, 0.2324], ["O", 0.6887, 0.8524, 0.4834], ["O", 0.24, 0.3097, 0.6805], ["O", 0.1982, 0.4336, 0.0854], ["O", 0.1597, 0.1143, 0.3857], ["Al", 0.9807, 0.4764, 0.4136], ["B", 0.7242, 0.5533, 0.3368], ["Al", 0.2284, 0.8358, 0.564], ["O", 0.5301, 0.2091, 0.3676], ["B", 0.7003, 0.9573, 0.1992], ["Al", 0.6253, 0.7319, 0.8809], ["Al", 0.3563, 0.5684, 0.3215], ["O", 0.7743, 0.9249, 0.2897], ["Al", 0.762, 0.7981, 0.3791], ["B", 0.6676, 0.1878, 0.9628], ["Al", 0.8332, 0.244, 0.1416], ["O", 0.2233, 0.6213, 0.3254], ["O", 0.0418, 0.4412, 0.2857], ["O", 0.6853, 0.3069, 0.688], ["O", 0.5587, 0.2127, 0.5706], ["O", 0.3771, 0.3811, 0.0388], ["Al", 0.1242, 0.3002, 0.7645], ["O", 0.9572, 0.1451, 0.577], ["B", 0.9555, 0.1813, 0.6918], ["O", 0.6098, 0.9807, 0.6808], ["O", 0.69, 0.6807, 0.0018], ["Al", 0.4836, 0.2926, 0.0769], ["B", 0.7997, 0.315, 0.6924], ["O", 0.6665, 0.0843, 0.9154], ["O", 0.5831, 0.3552, 0.1553], ["O", 0.2743, 0.0808, 0.8248], ["B", 0.545, 0.1635, 0.4688], ["B", 0.8259, 0.674, 0.7979], ["B", 0.7985, 0.6942, 0.0122], ["B", 0.2234, 0.3124, 0.5693], ["O", 0.9312, 0.0862, 0.4046], ["B", 0.1851, 0.3795, 0.9936], ["O", 0.4588, 0.3189, 0.7818], ["O", 0.8567, 0.7059, 0.1058], ["O", 0.9082, 0.6432, 0.7286], ["O", 0.7779, 0.0589, 0.5356], ["O", 0.8987, 0.7198, 0.4982], ["O", 0.0855, 0.7052, 0.2102], ["O", 0.3745, 0.0557, 0.281], ["O", 0.6852, 0.6629, 0.3489], ["O", 0.7376, 0.9303, 0.0989], ["B", 0.5589, 0.66, 0.3861], ["O", 0.8235, 0.5088, 0.3767], ["B", 0.656, 0.3832, 0.2302], ["Al", 0.6553, 0.9741, 0.548], ["B", 0.4477, 0.6241, 0.7812], ["O", 0.955, 0.3258, 0.1464], ["O", 0.4172, 0.9538, 0.8254], ["O", 0.3756, 0.5302, 0.4687], ["O", 0.0347, 0.8259, 0.0353], ["Al", 0.976, 0.66, 0.6067], ["O", 0.1668, 0.9233, 0.3324], ["O", 0.6485, 0.48, 0.2936], ["O", 0.3243, 0.7594, 0.5004], ["O", 0.0487, 0.1777, 0.7492], ["O", 0.4901, 0.6985, 0.8527], ["O", 0.4603, 0.5104, 0.8069], ["B", 0.1816, 0.0013, 0.413], ["O", 0.8635, 0.115, 0.186], ["O", 0.9984, 0.92, 0.2294], ["O", 0.4802, 0.6469, 0.3089], ["B", 0.3162, 0.4309, 0.1194], ["Al", 0.9646, 0.7743, 0.1704], ["O", 0.3494, 0.4686, 0.2167], ["O", 0.8927, 0.7515, 0.3119], ["Al", 0.2669, 0.931, 0.8359], ["O", 0.6339, 0.8799, 0.8929], ["O", 0.2182, 0.859, 0.7161], ["O", 0.4237, 0.1735, 0.1308], ["O", 0.4449, 0.435, 0.6234], ["B", 0.5004, 0.2409, 0.8441], ["Al", 0.0278, 0.2148, 0.4456], ["Al", 0.9543, 0.8301, 0.9102], ["O", 0.1239, 0.2905, 0.5212], ["B", 0.4523, 0.4244, 0.7366], ["Al", 0.8929, 0.0154, 0.2776], ["Al", 0.5698, 0.9861, 0.8131], ["Al", 0.4145, 0.6596, 0.548], ["O", 0.0341, 0.6278, 0.3869], ["O", 0.8568, 0.2241, 0.7294], ["O", 0.0355, 0.4105, 0.7292], ["B", 0.3772, 0.4336, 0.5318], ["Al", 0.7906, 0.3574, 0.3932], ["O", 0.6972, 0.3261, 0.4916], ["O", 0.8691, 0.9411, 0.9046], ["B", 0.0221, 0.345, 0.2329], ["O", 0.1613, 0.3296, 0.9062], ["O", 0.1997, 0.9705, 0.5177], ["O", 0.0712, 0.2458, 0.2905], ["O", 0.9917, 0.5145, 0.5632], ["O", 0.7451, 0.2347, 0.0248], ["Al", 0.515, 0.0707, 0.3129], ["B", 0.3833, 0.0661, 0.8206], ["O", 0.55, 0.6656, 0.4953], ["O", 0.4789, 0.1301, 0.8188], ["O", 0.1763, 0.9187, 0.1383], ["B", 0.1222, 0.6495, 0.2981], ["O", 0.2071, 0.8779, 0.9509], ["O", 0.8677, 0.7046, 0.9101], ["B", 0.8777, 0.089, 0.5096], ["B", 0.1642, 0.1782, 0.2873], ["B", 0.1409, 0.8736, 0.0392], ["O", 0.7526, 0.3192, 0.2526], ["O", 0.3919, 0.6526, 0.6884], ["O", 0.5509, 0.0455, 0.4612], ["O", 0.8513, 0.4087, 0.6533], ["O", 0.7188, 0.6839, 0.7777], ["O", 0.3093, 0.3493, 0.5004]]}, "structure_after_r2scan": {"lattice_angstrom": [[11.978, -0.086, 0.036], [-0.086, 11.976, -0.137], [0.036, -0.137, 12.044]], "sites_fractional": [["O", 0.0915, 0.7612, 0.6078], ["O", 0.9279, 0.3298, 0.4289], ["O", 0.0354, 0.8287, 0.7905], ["O", 0.5652, 0.2514, 0.9467], ["B", 0.9559, 0.4583, 0.6481], ["B", 0.3547, 0.1253, 0.2101], ["Al", 0.735, 0.9493, 0.9748], ["B", 0.9486, 0.6998, 0.3786], ["O", 0.2484, 0.1778, 0.2115], ["O", 0.5936, 0.9614, 0.2412], ["B", 0.1084, 0.8149, 0.712], ["B", 0.6414, 0.2918, 0.5768], ["B", 0.1121, 0.922, 0.2247], ["O", 0.7039, 0.8513, 0.5015], ["O", 0.2352, 0.3396, 0.6814], ["O", 0.2123, 0.4615, 0.0853], ["O", 0.1647, 0.1178, 0.3901], ["Al", 0.9821, 0.4771, 0.4079], ["B", 0.7277, 0.5536, 0.3374], ["Al", 0.2289, 0.8365, 0.56], ["O", 0.5435, 0.1859, 0.3653], ["B", 0.6971, 0.9323, 0.2143], ["Al", 0.6147, 0.7231, 0.8872], ["Al", 0.3618, 0.5694, 0.3264], ["O", 0.7775, 0.9171, 0.3026], ["Al", 0.7743, 0.7937, 0.3954], ["B", 0.6664, 0.1827, 0.9681], ["Al", 0.8345, 0.2389, 0.1426], ["O", 0.2297, 0.6239, 0.3184], ["O", 0.0469, 0.4376, 0.2832], ["O", 0.681, 0.3183, 0.6819], ["O", 0.5593, 0.2118, 0.5678], ["O", 0.376, 0.368, 0.0472], ["Al", 0.1171, 0.3339, 0.7642], ["O", 0.959, 0.1519, 0.5774], ["B", 0.9542, 0.1992, 0.6885], ["O", 0.6233, 0.9836, 0.6934], ["O", 0.6895, 0.6697, 0.9986], ["Al", 0.4844, 0.2833, 0.0824], ["B", 0.7953, 0.3277, 0.6851], ["O", 0.6601, 0.0742, 0.9298], ["O", 0.5858, 0.3502, 0.1557], ["O", 0.2775, 0.0726, 0.8254], ["B", 0.5503, 0.1519, 0.4704], ["B", 0.8095, 0.6801, 0.7846], ["B", 0.7991, 0.6841, 0.0005], ["B", 0.2214, 0.3257, 0.5701], ["O", 0.9347, 0.0841, 0.4059], ["B", 0.1888, 0.4117, 0.9925], ["O", 0.4615, 0.3166, 0.7852], ["O", 0.8664, 0.6897, 0.0878], ["O", 0.8873, 0.662, 0.7058], ["O", 0.776, 0.0699, 0.5343], ["O", 0.8996, 0.7295, 0.478], ["O", 0.0915, 0.7043, 0.2014], ["O", 0.3738, 0.0468, 0.2856], ["O", 0.6909, 0.6621, 0.3598], ["O", 0.7375, 0.9155, 0.112], ["B", 0.5648, 0.662, 0.3954], ["O", 0.8266, 0.5084, 0.3754], ["B", 0.66, 0.383, 0.2278], ["Al", 0.6617, 0.9741, 0.5586], ["B", 0.4306, 0.6179, 0.7908], ["O", 0.9612, 0.3151, 0.146], ["O", 0.4218, 0.9478, 0.8243], ["O", 0.3795, 0.5312, 0.4739], ["O", 0.0363, 0.819, 0.0255], ["Al", 0.9681, 0.6728, 0.5928], ["O", 0.1612, 0.9291, 0.3253], ["O", 0.6525, 0.4838, 0.2868], ["O", 0.3287, 0.7589, 0.5041], ["O", 0.0462, 0.2071, 0.7478], ["O", 0.4782, 0.6837, 0.8697], ["O", 0.4189, 0.5033, 0.8133], ["B", 0.1821, 0.003, 0.4098], ["O", 0.8536, 0.1116, 0.1938], ["O", 0.9955, 0.9172, 0.2207], ["O", 0.4873, 0.6478, 0.3173], ["B", 0.3246, 0.4322, 0.125], ["Al", 0.9672, 0.7655, 0.1583], ["O", 0.3597, 0.4644, 0.2242], ["O", 0.8931, 0.7409, 0.2936], ["Al", 0.2724, 0.9229, 0.8345], ["O", 0.6285, 0.8712, 0.9028], ["O", 0.2174, 0.8597, 0.7115], ["O", 0.4318, 0.1603, 0.1348], ["O", 0.4464, 0.4327, 0.6273], ["B", 0.5016, 0.2387, 0.8463], ["Al", 0.0304, 0.2176, 0.4457], ["Al", 0.9499, 0.8298, 0.9052], ["O", 0.1214, 0.301, 0.523], ["B", 0.4371, 0.4188, 0.7403], ["Al", 0.8917, 0.0112, 0.2781], ["Al", 0.5744, 0.9803, 0.8224], ["Al", 0.4178, 0.6623, 0.5548], ["O", 0.0388, 0.6294, 0.3769], ["O", 0.8527, 0.2389, 0.7222], ["O", 0.0278, 0.4405, 0.728], ["B", 0.3805, 0.4343, 0.535], ["Al", 0.7912, 0.3567, 0.3922], ["O", 0.6903, 0.3344, 0.4858], ["O", 0.8636, 0.9385, 0.9175], ["B", 0.0272, 0.3383, 0.2324], ["O", 0.1556, 0.3667, 0.9047], ["O", 0.2017, 0.9683, 0.5117], ["O", 0.0768, 0.2432, 0.2911], ["O", 0.9881, 0.5266, 0.5546], ["O", 0.7476, 0.2307, 0.0258], ["Al", 0.5132, 0.0437, 0.3247], ["B", 0.3868, 0.0604, 0.82], ["O", 0.5543, 0.6701, 0.5044], ["O", 0.4803, 0.1276, 0.8196], ["O", 0.1755, 0.9164, 0.1315], ["B", 0.1291, 0.6504, 0.2886], ["O", 0.2135, 0.865, 0.9465], ["O", 0.8595, 0.7051, 0.8943], ["B", 0.8786, 0.094, 0.5093], ["B", 0.1711, 0.178, 0.2913], ["B", 0.1434, 0.8666, 0.0325], ["O", 0.7558, 0.3202, 0.251], ["O", 0.393, 0.6561, 0.694], ["O", 0.5487, 0.0325, 0.474], ["O", 0.8475, 0.4204, 0.6439], ["O", 0.7001, 0.6793, 0.775], ["O", 0.3115, 0.3494, 0.5004]]}, "run_times": ["r²SCAN and HSE06 on the channel's crystal in our DFT code (8 atoms): 28 s on 16 vCPUs (AMD EPYC).", "melt, quench and vibrations of the glass with PET-MAD, 6 runs (125 atoms): 2,730 to 4,845 s each on 4 vCPUs (AMD EPYC).", "r²SCAN relaxation of the glass in our DFT code, 6 runs (125 atoms): 120 to 436 s each on 16 vCPUs (AMD EPYC, Intel Xeon).", "levels of the glass in our DFT code, once with HSE06 and twice with dielectric-dependent PBE0, 6 runs (125 atoms): 251 to 324 s each on 16 vCPUs (AMD EPYC, Intel Xeon).", "melt and quench of the insulator on the channel with PET-MAD, 10 runs (275 atoms): 1,328 to 2,486 s each on 16 vCPUs (AMD EPYC).", "r²SCAN relaxation of the stack in our DFT code, 10 runs (275 atoms): 223 to 358 s each on 16 vCPUs (AMD EPYC, Intel Xeon)."]}